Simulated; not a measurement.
{"formula": "Ca2LaZn3", "space_group": "Cmmm", "property": "Bader charges", "method": {"name": "r²SCAN, with Bader's analysis of the density", "program": "our DFT code", "known_error": "In our tests on over 100 crystals, our DFT code's and VASP's mean charges of an element differed by 0.01 e in the median, and by about 0.3 e at most, in perchlorates, where our DFT code's match a calculation with all the electrons."}, "notes": ["A Bader charge is not an oxidation state: in a salt it's usually smaller, and in an alloy it also counts how the atoms share the space.", "Our own script averages the atoms' charges, and gives any maximum of the density on a bond between two like atoms of a non-metal or metalloid to those atoms.", "Electrons between the atoms, as in an electride, count as an atom's unless the density has a maximum there."], "structure": {"cell": {"a": 5.243, "b": 15.737, "c": 7.326}, "sites": [["Ca", "2a", 0, 0, 0], ["Ca", "2d", 0, 0, 0.5], ["Ca", "4i", 0, 0.3319, 0], ["La", "4j", 0, 0.3358, 0.5], ["Zn", "4l", 0, 0.5, 0.2517], ["Zn", "8n", 0, 0.1652, 0.2491]], "relaxed_in": "r²SCAN", "starting_structure": "a calculated one from the Alexandria database"}, "values": {"mean_charges_e": {"Ca": 1.3, "La": 1.13, "Zn": -1.24}, "mean_basin_volumes_Å3": {"Ca": 15.5, "La": 25.8, "Zn": 31.4}}, "ground_state": {"method": "r²SCAN", "program": "our DFT code", "energy_above_hull_meV_per_atom": 27, "magnetic_order": "none"}, "run_times": {"this_property": ["Our DFT code, r²SCAN single point with Bader charges (12 atoms, 320 k-points): 17 s on 16 vCPUs (AMD EPYC)."]}}